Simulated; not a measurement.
{"formula": "WS2", "space_group": "P6_3/mmc", "property": "point defect", "of": {"defect": "Mg on W's site"}, "method": {"name": "r²SCAN+rVV10 supercell at one k-point, searched from several starting structures in PBEsol, corrected for its size, and set against HSE06's band edges, with the energies of the states that are stable or nearly so from a larger supercell of 114 atoms", "program": "VASP 6.6.1, with our DFT code for the band edges and the permittivity, and pydefect 0.10.1 for the correction", "known_error": "This sort of defect wasn't checked systematically, but donors' levels deeper than 0.1 eV were 0.4 eV from measured ones on average, and anion vacancies' 0.6 eV; formation energies were 0.5 eV off for Schottky and Frenkel pairs, nearly all in halides, and a like calculation of neutral oxygen vacancies was 0.8 eV off; those tests had no larger supercell."}, "notes": ["Charges from +2 to −2 were calculated, in a supercell of 54 atoms whose images lie 9.5 Å apart. There, at one mean-value k-point, away from Γ, VASP relaxed 20 defect structures with PBEsol, and then, with r²SCAN+rVV10, the best at each charge that the defect held. A relaxation stops, often at its first step in the second functional, once it is predicted to gain under 4 meV more in the first or 8 meV in the second, and that gain is counted. One that runs out of steps may have up to 50 meV left. The size correction (after Kumagai and Oba) uses a static permittivity of 5.4 to 13.3 by axis.", "The remaining notes are on the crystal's structure and ground state.", "The gap in r²SCAN+rVV10 is typically 20 to 30% too narrow, by our tests."], "caution": "Some of these results are doubtful; see the notes after them.", "structure": {"cell": {"a": 3.17, "c": 12.492}, "sites": [["W", "2c", "1/3", "2/3", 0.25], ["S", "4f", "1/3", "2/3", 0.6249]], "relaxed_in": "r²SCAN+rVV10", "starting_structure": "a measured one from the Crystallography Open Database"}, "values": {"host_band_gap_eV": 1.58, "stable_charges": [0, -1, -2], "further_charges_may_be_stable": true, "transition_levels": [{"charges": "0/-1", "above_valence_band_eV": 0.32, "below_conduction_band_eV": 1.26}, {"charges": "-1/-2", "above_valence_band_eV": 0.93, "below_conduction_band_eV": 0.64}], "formation_energy_with_fermi_level_at_valence_band_top_eV": {"+1": 4.23, "0": 3.78, "-1": 4.1, "-2": 5.04}, "formation_energy_with_fermi_level_in_mid_gap_eV": 3.31, "growth_for_these_energies": {"favours_the_defect": "most", "chemical_potentials_from_elements_at_0_K_eV": {"Mg": -3.38, "W": -2.72}, "in_equilibrium_with": ["solid MgS₂ (structure by analogy)"]}, "unpaired_electrons": {"0": 2, "-1": null, "-2": null}, "capture_of_a_carrier": {"charge_before": -2, "captures": "hole", "zero_phonon_line_eV": 0.93, "relaxation_energy_eV": 0.04, "mean_phonon_energy_meV": null, "huang_rhys_factor": null, "classical_barrier_to_nonradiative_capture_eV": null, "emission_peak_if_radiative_eV": 0.89, "emission_width_at_300_K_eV": 0.11}}, "ground_state": {"method": "r²SCAN+rVV10", "program": "our DFT code", "energy_above_hull_meV_per_atom": 0, "magnetic_order": "none"}, "notes_on_the_results": {"notes": ["Aligned by the mean electrostatic potential, HSE06's valence-band top lies 0.23 eV below r²SCAN+rVV10's, and its conduction-band bottom 0.20 eV above r²SCAN+rVV10's, whose gap is 1.15 eV with the supercell's settings. These values leave out spin–orbit coupling, which narrows the ground state's gap by 0.05 eV. Unless it is said below, a deep level stays put while those edges move, so its depth changes by that edge's shift.", "With r²SCAN+rVV10, VASP also relaxed the states that are stable or nearly so in a larger supercell, of 114 atoms whose images lie 13.8 Å apart, and corrected them likewise. That changed their energies by −0.10 eV at 0, −0.14 eV at −1 and −0.21 eV at −2. The results include those changes, while the structures, the relaxation that follows a capture and any other state's energy are the first cell's. Counting from the valence-band top, the first cell alone gave (0/−1) at 0.36 eV; (−1/−2) at 1.01 eV. A still larger cell might move the formation energy by up to as much again, either way.", "No positive state was found to be stable in the gap (though the crossing (+1/0) lies only 0.45 eV inside the valence band).", "At a charge of −2, it has 6 S at 2.49 Å, where W had 6 S at 2.41 Å. At a charge of −1, with one unpaired electron and 78% of the atoms' spin on four W, it has 6 S at 2.48 to 2.50 Å, where W had 6 S at 2.41 Å. At a charge of 0, with two unpaired electrons and 82% of the atoms' spin on six W, it has 6 S at 2.49 Å, where W had 6 S at 2.41 Å.", "At a charge of −2 the defect can capture a hole from the valence-band top, which frees 0.93 eV. The atoms then move, by 1.2 amu^½ Å in mass-weighted distance, and give 0.04 eV to phonons, so the emission peaks at 0.89 eV. They relax too little within the cell for the phonons' energy to be told from noise, but by a classical estimate the band is 0.11 eV wide at half its height at 300 K. As it came, that energy is 31 meV, for a Huang–Rhys factor of 1.3, which is only for information. The two states' parabolas cross 4.9 eV up, which is the classical barrier to capture without light. Any error in HSE06's gap passes into these energies. With so little relaxation the barrier can't be told from noise either. In our tests in GaN, this method's emission peaks were 0.15 to 0.9 eV too low.", "The spin isn't settled, since in the first supercell, with three unpaired electrons the charge of −1 lies only about 0.13 eV higher than with one; and with two unpaired electrons the charge of −2 lies only about 0.10 eV higher than with none.", "At a charge of +1, where it isn't stable, the last carriers may be the band's own, which only so small a cell holds near the defect. No charge more negative than −2 was calculated, though it may reach one, so a level may be missing, and the formation energy too high. This Mg has four valence electrons fewer than the W that it replaces, so the defect could take electrons as far as a charge of −4, and may well have further acceptor levels. Each charge's spin was chosen at a k-point that splits degenerate levels, and in PBEsol unless another came close there, so a higher one may be the true one. Only the nearest neighbours are listed, so longer bonds may be left out.", "The functionals r²SCAN+rVV10 and HSE06 agree that this defect can turn negative (an acceptor level), and that it is stable at a charge of 0, −1 and −2. A level counts here however deep it is, and needn't dope the crystal. Further charges may be stable in each. Of the levels that can be compared, (−1/−2) differs most: r²SCAN+rVV10 and HSE06 put it 59% and 64% of the way up their gaps, and differ by 5% of the gap. These results aren't independent: the hybrid starts from r²SCAN+rVV10's structures and spins and tries no other charge, and r²SCAN+rVV10 takes HSE06's band edges. The defect wasn't calculated in DD-RSH-CAM.", "Across a series of dopants on W's site in this crystal, r²SCAN+rVV10, HSE06 and DD-RSH-CAM agree on the trend of the levels that all three give as values. Among 7 dopants, 22 pairs of those levels have the same charges and lie at least 5% of the gap apart in some functional, and all three put 22 of these pairs in the same order. That leaves out any level that one of them doesn't settle, on which they may agree less. On whether a dopant can turn positive, negative, both or neither anywhere in the gap, they agree for 7 of the 7 whose stable charges all three give."]}, "run_times": {"this_property": ["Our DFT code, r²SCAN single point, 2 runs (6 atoms): 5 s (98 k-points) and 5 s (432 k-points) on 4 vCPUs (AMD EPYC).", "Our DFT code, r²SCAN single point with band energies, 4 runs (6 atoms): from 4 s (98 k-points, bands at 7 k-points) to 5 s (98 k-points, bands at 21 k-points) on 4 vCPUs (AMD EPYC), summing to 18 s.", "Our DFT code, HSE06 single point with band energies (6 atoms, 243 k-points, bands at 4 k-points): 33 s on 16 vCPUs (AMD EPYC).", "Our DFT code, r²SCAN DFPT Γ-point phonons, permittivity and Born charges with their ground state (6 atoms, 243 k-points, further k-points of its own for the field's response): 18 s on 16 vCPUs (AMD EPYC).", "pydefect, finite-size charge corrections, 24 runs: 1 to 3 s each on 4 vCPUs (AMD EPYC), summing to 54 s.", "Its runs, timed or not, include those on the perfect crystal, and any on an element, but not those behind its hull of competing phases."]}}